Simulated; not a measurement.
{"formula": "NaNbO3", "space_group": "Pbcm", "property": "relaxed structure and ground state", "method": {"name": "PBE", "program": "VASP 6.6.1", "in_general": "The crystal is relaxed with density functional theory in VASP, a plane-wave PAW code, using PBE, a GGA functional, with spin. DFT starts from a learned potential's guess (PET-MAD or PET-OMat) where that lies near the starting structure, and from the starting structure too where the guess goes far. A few collinear magnetic orders are tried wherever a moment survives, and the relaxation keeps the starting symmetry unless such an order lowers it. All this is at 0 K, for perfectly ordered crystals, without zero-point energy, spin–orbit coupling, a Hubbard U or long-range dispersion forces. VASP gives the energies, forces and stresses, and our own optimiser moves the atoms and the cell, with the stress corrected for the finite cutoff."}, "structure": {"cell": {"a": 5.569, "b": 5.646, "c": 15.599}, "sites": [["Na", "4c", 0.2587, 0.25, 0], ["Na", "4d", 0.259, 0.2049, 0.25], ["Nb", "8e", 0.2438, 0.7221, 0.1252], ["O", "4c", 0.6888, 0.25, 0], ["O", "4d", 0.1889, 0.7729, 0.25], ["O", "8e", 0.038, 0.0429, 0.1095], ["O", "8e", 0.46, 0.0304, 0.641]], "relaxed_in": "PBE", "starting_structure": "a measured one from the Crystallography Open Database", "before_relaxation": {"space_group": "Pbcm", "cell": {"a": 5.501, "b": 5.562, "c": 15.537}, "sites": [["Na", "4c", 0.229, 0.25, 0], ["Na", "4d", 0.229, 0.217, 0.25], ["Nb", "8e", 0.2531, 0.7344, 0.1251], ["O", "4c", 0.678, 0.25, 0], ["O", "4d", 0.213, 0.778, 0.25], ["O", "8e", 0.035, 0.022, 0.113], ["O", "8e", 0.477, 0.051, 0.651]]}}, "values": {"volume_Å3_per_atom": 12.26, "density_g_per_cm3": 4.44, "formation_energy_eV_per_atom": -2.506, "band_gap_eV": 2.43, "least_direct_gap_eV": 2.43, "magnetic_order": "none"}, "measured": ["Measured at an unlisted temperature: a = 5.501 Å, b = 5.562 Å and c = 15.537 Å (Mishchuk et al., Inorganic Materials, 2004; COD 9014348). The relaxed volume is 3.2% larger. In the measured cell, the relaxed fractional coordinates put every atom within 0.22 Å of its measured place."], "notes_on_the_results": {"notes": ["Relaxed NaNbO₃: space group Pbcm, 40 atoms in the primitive cell, 12.26 Å³ per atom, 4.44 g/cm³", "Neighbours: Na1 has 9 O (3 at 2.40 to 2.41 and 6 at 2.76 to 2.90 Å) [3 more O at 3.13 to 3.17 Å]. Na2 has 9 O (8 at 2.47 to 2.67 and 1 at 3.10 Å) [1 more O at 3.23 Å]. Nb has 6 O at 1.88 to 2.18 Å [NbO₆ octahedron, uneven bonds, angles 83 to 98°]. O1 has 2 Nb at 1.99 Å (158° apart) and 3 Na (1 at 2.40 and 2 at 2.84 Å). O2 has 2 Nb at 1.99 Å (156° apart) and 3 Na (1 at 2.47, 1 at 2.52 and 1 at 3.10 Å). O3 and O4 have 2 Nb (1 at 1.88 and 1 at 2.16 to 2.18 Å) (152 to 163° apart) and 3 Na at 2.41 to 2.90 Å. The shortest Na–Nb distance is 3.31 Å, Nb–Nb 3.89 Å and Na–Na 3.90 Å.", "DFT ends in this structure both from the starting structure and from a learned potential's guess.", "Formation energy: −2.506 eV per atom, from bcc Na (space group Im-3m), bcc Nb (space group Im-3m) and O₂ molecules.", "Magnetism: no moments survive from a start with parallel spins.", "Band gap (PBE): 2.43 eV, direct, at Γ."]}, "run_times": {"this_calculation": ["The learned potential PET-MAD, first guess at the structure, which DFT may not use (40 atoms): 10 s on 4 vCPUs (AMD EPYC).", "VASP, PBE single point, 3 runs (40 atoms): from 10 min (12 k-points, spin-polarised, light settings) to 24 min (50 k-points) on 32 vCPUs (AMD EPYC), summing to 48 min.", "The learned potential PET-OMat, finite-difference Hessian to precondition DFT's relaxation, 2 runs (40 atoms): 16 to 18 s each on 4 vCPUs (AMD EPYC).", "VASP, PBE relaxation, 2 runs (40 atoms): 9.2 min (12 k-points, 5 steps) and 15 min (9 k-points, 9 steps) on 32 vCPUs (AMD EPYC).", "VASP, PBE single point with band energies (40 atoms, 18 k-points, bands at 94 k-points): 23 min on 32 vCPUs (AMD EPYC).", "Together these used 51 vCPU-hours."]}}